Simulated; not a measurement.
{"formula": "CdSe", "space_group": "P6_3/m", "property": "band gap", "method": {"name": "HSE06, without phonons or spin–orbit coupling, but for the values that name the coupling", "program": "dft", "known_error": "In our tests on 150 semiconductors to which it gave 1 to 4 eV, HSE06 missed the measured gap by 0.3 eV on average, and was up to about 1 eV too narrow in ionic ones."}, "notes": ["In our tests on 16 gaps under 4 eV, HSE06 with the coupling was 0.2 eV narrower than measured on average, and it can be 1 eV narrower in an ionic crystal."], "caution": "The crystal's structure or ground state is in some doubt; see the notes after the results.", "values": {"band_gap_eV": 1.8, "gap_type": "direct", "valence_top_at": "Γ", "conduction_bottom_at": "Γ", "least_direct_gap_eV": 1.8, "band_gap_with_spin_orbit_eV": 1.73}, "measured": ["Measured on CdSe (phase not stated): band gap 1.7 eV (bulk macrocrystals).", "Measured on CdSe (P63mc): band gap 1.8 eV (0 K).", "Measured on CdSe (hexagonal (α)): band gap 1.7 eV (direct).", "Measured on CdSe (hexagonal, P63mc): band gap 1.7 eV.", "Measured on CdSe (P63mc): band gap 1.7 eV (300 K)."], "structure": {"cell": {"a": 10.439, "c": 4.421}, "sites": [["Cd", "6h", 0.0764, 0.4142, 0.25], ["Se", "6h", 0.0858, 0.6795, 0.25]], "relaxed_in": "r²SCAN+rVV10", "starting_structure": "a calculated one from the Alexandria database"}, "ground_state": {"method": "r²SCAN+rVV10", "program": "dft", "energy_above_hull_meV_per_atom": 130, "band_gap_eV": 1.3, "magnetic_order": "none"}, "notes_on_the_results": {"notes": ["The gap with spin–orbit coupling is HSE06's, less the 0.07 eV that the coupling takes from the gap in r²SCAN on this structure.", "The remaining notes are on the crystal's structure and ground state.", "The crystal lies 130 meV per atom above another structure of this formula, a measured one (COD 9016056) in space group P6_3mc."]}, "run_times": {"this_property": ["HSE06 single point with band energies (12 atoms, 54 k-points, bands at 1 k-point): 33 s on 16 vCPUs (AMD EPYC).", "r²SCAN single point, 2 runs (12 atoms): 11 s (45 k-points) and 11 s (144 k-points) on 4 vCPUs (AMD EPYC).", "r²SCAN single point with band energies, 2 runs (12 atoms, 45 k-points): 7 s (bands at 3 k-points) and 13 s (bands at 36 k-points) on 4 vCPUs (AMD EPYC).", "r²SCAN+SOC single point with band energies (12 atoms, 45 k-points, with a search for the band edges over many further k-points): 23 s on 16 vCPUs (AMD EPYC).", "Together these used 18 vCPU-minutes.", "Of these, the runs added for a study of the band edges with spin–orbit coupling (methods run: r²SCAN, r²SCAN+SOC) used 8.9 vCPU-minutes.", "A calculation may also rest on runs that weren't added for it."]}}